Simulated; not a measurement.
{"material": "CoSn₂ on Ga₂AsP(001)", "family": "metallic compounds on III–V and II–VI semiconductors", "design": {"semiconductor": "Ga2AsP", "face": "(001)", "contact": "CoSn2"}, "name": "CoSn₂ on Ga₂AsP(001)", "semiconductor": "Ga2AsP", "semiconductor_face": "(001)", "contact": "CoSn2", "contact_structure": "relaxed from COD 1524261", "contact_space_group": "I4/mcm", "spin": "none, so any magnetic order is left out", "terminating_element": null, "segregated_element": null, "method": "Periodic cells of alternating semiconductor and contact, each with two interfaces and its own orientation of the contact, which takes the strain. The learned potential PET-MAD chose each cell's endings and arrangement. Our DFT code then relaxed all but the semiconductor's middle in r²SCAN (PAW, 480 eV). A barrier joins r²SCAN's Fermi level to the bulk's HSE06 band edges through the electrostatic potential in that middle, with spin–orbit coupling in the valence edge. It and the interface energy are means of the cell's two interfaces. The interface energy is against the bulk semiconductor and the strained contact, whose strain energy is the learned potential's, at the chemical potentials given, which are in the middle of any range that is left free, and against the pure element for any added atoms. That with no reservoir has each cell at the potentials that favour it least, of those that the two crystals allow with the difference between the two mixed elements held as given. A relaxation has settled once its forces are under 0.12 eV/Å and the next step promises under 0.03 eV, or once they are under 0.35 eV/Å and two steps have gained under 0.03 eV.", "check_against_measurements": {"summary": "This method failed its comparison with measurements on such contacts. Against 47 published barriers of cleanly laid contacts on III–V crystals, nearly all pure metals and two on an antimony-covered face, it was 0.30 eV off (root mean square), and 0.19 eV too low on average. The difference between two contacts on one crystal was 0.22 eV off, which is worse than the 0.17 eV of predicting none, though the difference between two semiconductors under one metal did beat that. These compounds, the ordered alloys and interface energies are unchecked. So these values are this method's, and aren't known to be a real contact's.", "properties": {}}, "notes": ["arsenic's chemical potential is against its layers as r²SCAN relaxed them, which lie much further apart than in grey arsenic", "every interface is clean and at 0 K; the search lets the outer 3 to 4 Å of each crystal mix, which for a reactive metal can take up most or all of the contact, as that may be only 11 Å thick", "the search is short and can miss the lowest arrangement, and the barriers have no image lowering or band bending", "the k-mesh is shifted to leave out the zone's centre, so states at a band's very edge aren't sampled; a negative barrier means that the Fermi level lies in the band, and its size is rough", "VASP supplied the band edges' small steps from the k-mesh to the true extrema, and the spin–orbit shift", "the two mixed elements' chemical potentials differ as the energies of formation of GaAs and GaP do, or as nearly as the contact allows", "Ga₂AsP is an ordered crystal, which stands for the alloy with equal parts"], "caution": "Some of these results are doubtful; see the notes after them.", "electron_barrier_eV": 1.14, "hole_barrier_eV": 0.67, "hse06_band_gap_eV": 1.81, "interface_energy_J_per_m2": 0.83, "interface_energy_with_no_reservoir_J_per_m2": 1.02, "values_are": "means over the cells", "cells_without_a_result": 0, "barrier_standard_error_eV": 0.1, "barrier_standard_error_is": "from the 0.14 eV by which such a contact's cells usually scatter", "chemical_potentials_against_the_elements_eV": {"Ga": -0.44, "As": -0.44, "P": -0.59, "Co": 0.03, "Sn": 0.03}, "cells": [{"contact_face": "(110)", "contact_strains_percent": [3.8, 2.4], "area_angstrom2": 77.2, "formula": "As25Co25Ga45P25Sn36", "electron_barrier_eV": 1.08, "hole_barrier_eV": 0.72, "interface_energy_J_per_m2": 1.04, "rough_electron_barriers_at_the_semiconductors_upper_and_lower_faces_from_the_field_in_its_middle_eV": [1.17, 1.0], "k_mesh": [6, 2, 1], "largest_force_eV_per_angstrom": 0.092, "relaxation_settled": true, "thickest_mixed_layer_angstrom": 0.0, "contact_atoms": 61, "contact_atoms_over_3.6_angstrom_from_the_semiconductors": 37, "structure_from_the_learned_potential": {"lattice_angstrom": [[3.93, 3.931, 0.0], [-11.791, 7.861, 0.0], [-4.435, 4.376, 40.575]], "species": ["Sn", "Sn", "Sn", "Sn", "Sn", "Sn", "Sn", "Sn", "Sn", "Co", "Co", "Co", "Co", "Co", "Co", "Co", "Co", "P", "P", "P", "P", "P", "Ga", "Ga", "Ga", "Ga", "Ga", "As", "As", "As", "As", "As", "Ga", "Ga", "Ga", "Ga", "Ga", "P", "P", "P", "P", "P", "Ga", "Ga", "Ga", "Ga", "Ga", "As", "As", "As", "As", "As", "Ga", "Ga", "Ga", "Ga", "Ga", "P", "P", "P", "P", "P", "Ga", "Ga", "Ga", "Ga", "Ga", "As", "As", "As", "As", "As", "Ga", "Ga", "Ga", "Ga", "Ga", "P", "P", "P", "P", "P", "Ga", "Ga", "Ga", "Ga", "Ga", "As", "As", "As", "As", "As", "Ga", "Ga", "Ga", "Ga", "Ga", "P", "P", "P", "P", "P", "Ga", "Ga", "Ga", "Ga", "Ga", "As", "As", "As", "As", "As", "Co", "Co", "Co", "Sn", "Co", "Co", "Sn", "Sn", "Sn", "Sn", "Sn", "Sn", "Sn", "Sn", "Sn", "Sn", "Sn", "Co", "Co", "Co", "Co", "Co", "Co", "Sn", "Sn", "Sn", "Sn", "Sn", "Sn", "Sn", "Sn", "Sn", "Sn", "Sn", "Sn", "Co", "Co", "Co", "Co", "Co", "Co", "Sn", "Sn", "Sn"], "cartesian_positions_angstrom": [[2.598, 2.673, -16.084], [-2.662, 3.783, -15.921], [0.453, 4.67, -15.96], [-10.057, 7.437, -15.942], [-7.69, 5.237, -15.768], [-4.716, 6.215, -15.705], [-7.302, 8.53, -14.493], [-0.403, 1.726, -14.369], [-1.606, 6.529, -14.232], [-1.17, 4.104, -13.887], [-9.637, 9.317, -13.857], [-5.205, 9.975, -13.753], [-7.534, 11.148, -13.772], [-6.207, 6.35, -13.663], [-3.868, 4.609, -13.646], [-3.719, 7.798, -13.537], [0.984, 5.098, -13.388], [2.262, 3.442, -12.866], [-2.535, 3.151, -12.616], [-5.838, 4.62, -12.525], [-5.626, 8.14, -12.503], [-9.7, 7.69, -12.443], [-0.218, 4.03, -11.582], [-7.825, 11.65, -11.178], [-7.677, 7.795, -11.136], [-3.768, 7.866, -11.03], [-4.049, 4.007, -11.015], [-0.034, 2.021, -10.001], [-0.131, 5.822, -9.803], [-7.792, 5.897, -9.642], [-7.849, 9.764, -9.692], [-3.871, 5.93, -9.612], [-1.973, 1.945, -8.459], [1.881, 1.979, -8.391], [-5.892, 9.85, -8.267], [-5.861, 5.914, -8.215], [-1.92, 5.858, -8.195], [-9.843, 7.901, -6.972], [-5.883, 3.926, -6.923], [-5.885, 7.886, -6.925], [1.953, 3.942, -7.022], [-1.97, 3.858, -6.969], [-7.861, 7.862, -5.61], [-3.93, 3.931, -5.61], [-3.93, 7.862, -5.61], [0.0, 0.0, -5.61], [0.0, 3.931, -5.61], [-7.861, 9.827, -4.171], [-3.93, 5.896, -4.171], [-7.861, 5.896, -4.171], [0.0, 1.965, -4.171], [0.0, 5.896, -4.171], [-9.826, 9.827, -2.731], [-5.896, 5.896, -2.731], [-5.896, 9.827, -2.731], [-1.965, 1.965, -2.731], [-1.965, 5.896, -2.731], [-9.826, 7.862, -1.39], [-5.896, 3.931, -1.39], [-5.896, 7.862, -1.39], [1.965, 3.931, -1.39], [-1.965, 3.931, -1.39], [-7.861, 7.862, -0.048], [-3.93, 3.931, -0.048], [-3.93, 7.862, -0.048], [0.0, 0.0, -0.048], [0.0, 3.931, -0.048], [-7.861, 9.827, 1.39], [-3.93, 5.896, 1.39], [-7.861, 5.896, 1.39], [0.0, 1.965, 1.39], [0.0, 5.896, 1.39], [-9.826, 9.827, 2.83], [-5.896, 5.896, 2.83], [-5.896, 9.827, 2.83], [-1.965, 1.965, 2.83], [-1.965, 5.896, 2.83], [-9.826, 7.862, 4.172], [-5.896, 3.931, 4.172], [-5.896, 7.862, 4.172], [1.965, 3.931, 4.172], [-1.965, 3.931, 4.172], [-7.861, 7.862, 5.513], [-3.93, 3.931, 5.513], [-3.93, 7.862, 5.513], [0.0, 0.0, 5.513], [0.0, 3.931, 5.513], [-7.863, 9.813, 6.978], [-3.946, 5.911, 6.946], [-7.895, 5.896, 6.968], [0.018, 1.957, 6.937], [0.026, 5.9, 6.935], [-1.95, 5.923, 8.33], [-1.931, 1.95, 8.367], [-5.92, 5.951, 8.38], [-9.84, 9.77, 8.416], [-5.916, 9.817, 8.459], [-1.934, 3.96, 9.65], [-5.871, 3.962, 9.673], [1.974, 3.908, 9.703], [-9.875, 7.831, 9.828], [-5.946, 7.843, 9.834], [-3.896, 4.082, 10.942], [0.007, 3.938, 11.001], [-3.884, 7.922, 11.03], [-7.95, 11.651, 11.171], [-7.935, 7.838, 11.246], [-3.323, 5.938, 12.426], [-0.122, 1.975, 12.432], [0.258, 6.078, 12.469], [-7.973, 5.778, 12.638], [-8.121, 9.752, 12.842], [-3.991, 4.106, 13.709], [-1.59, 5.454, 13.792], [-1.775, 2.628, 13.907], [-5.591, 6.341, 13.928], [1.478, 2.004, 14.038], [-5.815, 9.006, 14.039], [-10.114, 7.456, 14.404], [0.724, 4.396, 14.515], [-1.707, 7.17, 15.677], [-2.617, 4.119, 15.866], [-0.402, 1.615, 15.969], [-4.114, 9.048, 15.968], [-7.118, 8.228, 16.084], [-9.173, 10.414, 16.224], [-10.117, 7.338, 17.487], [-4.887, 6.117, 17.296], [0.399, 4.841, 17.409], [1.04, 2.156, 18.281], [-5.544, 8.668, 18.237], [-4.191, 3.548, 17.999], [2.988, 4.204, 18.207], [-7.496, 6.653, 18.147], [-2.156, 5.445, 18.101], [-1.554, 2.851, 18.818], [-8.144, 9.317, 18.947], [-2.876, 8.018, 18.767], [1.494, 3.713, 20.37], [-9.026, 6.298, 20.36], [-3.756, 4.993, 20.241], [-11.192, 8.495, 20.413], [-5.977, 7.122, 20.318], [-0.679, 5.894, 20.282], [-8.155, 9.379, 21.89], [-2.916, 8.028, 21.705], [-1.549, 2.819, 21.799], [3.028, 4.157, 22.619], [-7.517, 6.728, 22.532], [-2.22, 5.384, 22.416], [1.085, 2.182, 22.628], [-5.541, 8.675, 22.466], [-4.195, 3.479, 22.442], [0.403, 4.814, 23.195], [-10.088, 7.36, 23.347], [-4.885, 6.065, 23.196]]}, "structure_relaxed_in_r2scan": {"lattice_angstrom": [[3.93, 3.931, 0.0], [-11.791, 7.861, 0.0], [-4.429, 4.364, 40.578]], "species": ["Sn", "Sn", "Sn", "Sn", "Sn", "Sn", "Sn", "Sn", "Sn", "Co", "Co", "Co", "Co", "Co", "Co", "Co", "Co", "P", "P", "P", "P", "P", "Ga", "Ga", "Ga", "Ga", "Ga", "As", "As", "As", "As", "As", "Ga", "Ga", "Ga", "Ga", "Ga", "P", "P", "P", "P", "P", "Ga", "Ga", "Ga", "Ga", "Ga", "As", "As", "As", "As", "As", "Ga", "Ga", "Ga", "Ga", "Ga", "P", "P", "P", "P", "P", "Ga", "Ga", "Ga", "Ga", "Ga", "As", "As", "As", "As", "As", "Ga", "Ga", "Ga", "Ga", "Ga", "P", "P", "P", "P", "P", "Ga", "Ga", "Ga", "Ga", "Ga", "As", "As", "As", "As", "As", "Ga", "Ga", "Ga", "Ga", "Ga", "P", "P", "P", "P", "P", "Ga", "Ga", "Ga", "Ga", "Ga", "As", "As", "As", "As", "As", "Co", "Co", "Co", "Sn", "Co", "Co", "Sn", "Sn", "Sn", "Sn", "Sn", "Sn", "Sn", "Sn", "Sn", "Sn", "Sn", "Co", "Co", "Co", "Co", "Co", "Co", "Sn", "Sn", "Sn", "Sn", "Sn", "Sn", "Sn", "Sn", "Sn", "Sn", "Sn", "Sn", "Co", "Co", "Co", "Co", "Co", "Co", "Sn", "Sn", "Sn"], "cartesian_positions_angstrom": [[2.59, 2.662, -16.093], [-2.652, 3.796, -15.917], [0.454, 4.68, -15.974], [-10.072, 7.442, -15.927], [-7.683, 5.241, -15.751], [-4.716, 6.223, -15.697], [-7.323, 8.537, -14.502], [-0.414, 1.722, -14.407], [-1.613, 6.518, -14.238], [-1.136, 4.089, -13.898], [-9.648, 9.347, -13.862], [-5.23, 9.962, -13.756], [-7.541, 11.174, -13.741], [-6.235, 6.352, -13.674], [-3.838, 4.543, -13.606], [-3.736, 7.806, -13.535], [0.958, 5.097, -13.374], [2.25, 3.442, -12.862], [-2.461, 3.132, -12.583], [-5.83, 4.623, -12.542], [-5.637, 8.142, -12.513], [-9.679, 7.701, -12.447], [-0.196, 4.023, -11.554], [-7.804, 11.668, -11.182], [-7.666, 7.81, -11.13], [-3.746, 7.865, -11.05], [-4.039, 3.99, -11.03], [-0.022, 2.025, -9.977], [-0.126, 5.824, -9.786], [-7.795, 5.897, -9.651], [-7.85, 9.779, -9.691], [-3.872, 5.923, -9.629], [-1.973, 1.951, -8.44], [1.893, 1.976, -8.371], [-5.888, 9.846, -8.267], [-5.862, 5.913, -8.221], [-1.929, 5.867, -8.193], [-9.84, 7.892, -6.965], [-5.885, 3.933, -6.92], [-5.886, 7.884, -6.924], [1.956, 3.942, -7.009], [-1.968, 3.867, -6.961], [-7.861, 7.862, -5.61], [-3.93, 3.931, -5.61], [-3.93, 7.862, -5.61], [0.0, 0.0, -5.61], [0.0, 3.931, -5.61], [-7.861, 9.827, -4.171], [-3.93, 5.896, -4.171], [-7.861, 5.896, -4.171], [0.0, 1.965, -4.171], [0.0, 5.896, -4.171], [-9.826, 9.827, -2.731], [-5.896, 5.896, -2.731], [-5.896, 9.827, -2.731], [-1.965, 1.965, -2.731], [-1.965, 5.896, -2.731], [-9.826, 7.862, -1.39], [-5.896, 3.931, -1.39], [-5.896, 7.862, -1.39], [1.965, 3.931, -1.39], [-1.965, 3.931, -1.39], [-7.861, 7.862, -0.048], [-3.93, 3.931, -0.048], [-3.93, 7.862, -0.048], [0.0, 0.0, -0.048], [0.0, 3.931, -0.048], [-7.861, 9.827, 1.39], [-3.93, 5.896, 1.39], [-7.861, 5.896, 1.39], [0.0, 1.965, 1.39], [0.0, 5.896, 1.39], [-9.826, 9.827, 2.83], [-5.896, 5.896, 2.83], [-5.896, 9.827, 2.83], [-1.965, 1.965, 2.83], [-1.965, 5.896, 2.83], [-9.826, 7.862, 4.172], [-5.896, 3.931, 4.172], [-5.896, 7.862, 4.172], [1.965, 3.931, 4.172], [-1.965, 3.931, 4.172], [-7.861, 7.862, 5.513], [-3.93, 3.931, 5.513], [-3.93, 7.862, 5.513], [0.0, 0.0, 5.513], [0.0, 3.931, 5.513], [-7.868, 9.817, 6.974], [-3.945, 5.915, 6.942], [-7.896, 5.898, 6.963], [0.018, 1.96, 6.934], [0.024, 5.902, 6.931], [-1.951, 5.941, 8.329], [-1.935, 1.967, 8.364], [-5.92, 5.956, 8.379], [-9.846, 9.77, 8.418], [-5.918, 9.82, 8.456], [-1.945, 3.984, 9.643], [-5.868, 3.974, 9.672], [1.965, 3.923, 9.681], [-9.876, 7.832, 9.831], [-5.956, 7.852, 9.82], [-3.897, 4.093, 10.962], [-0.0, 3.977, 10.98], [-3.898, 7.939, 11.004], [-7.97, 11.664, 11.154], [-7.933, 7.857, 11.258], [-3.319, 5.987, 12.415], [-0.107, 2.002, 12.369], [0.307, 6.082, 12.479], [-7.971, 5.781, 12.622], [-8.189, 9.8, 12.831], [-3.929, 4.118, 13.683], [-1.574, 5.492, 13.773], [-1.706, 2.562, 13.922], [-5.574, 6.308, 13.9], [1.425, 1.998, 14.036], [-5.798, 8.986, 14.03], [-10.193, 7.421, 14.406], [0.686, 4.402, 14.55], [-1.647, 7.222, 15.626], [-2.56, 4.155, 15.839], [-0.416, 1.595, 15.98], [-4.118, 9.029, 15.949], [-7.099, 8.201, 16.07], [-9.193, 10.398, 16.219], [-10.112, 7.32, 17.504], [-4.83, 6.134, 17.332], [0.397, 4.856, 17.421], [1.053, 2.108, 18.293], [-5.553, 8.647, 18.243], [-4.212, 3.553, 17.959], [2.962, 4.211, 18.207], [-7.489, 6.628, 18.132], [-2.149, 5.392, 18.163], [-1.554, 2.847, 18.813], [-8.144, 9.302, 18.937], [-2.836, 8.017, 18.745], [1.499, 3.681, 20.375], [-9.014, 6.268, 20.361], [-3.752, 4.96, 20.255], [-11.2, 8.476, 20.414], [-5.975, 7.121, 20.32], [-0.676, 5.884, 20.307], [-8.148, 9.378, 21.91], [-2.905, 8.017, 21.701], [-1.542, 2.796, 21.816], [3.029, 4.152, 22.612], [-7.524, 6.739, 22.518], [-2.222, 5.357, 22.426], [1.088, 2.146, 22.657], [-5.526, 8.658, 22.488], [-4.198, 3.478, 22.464], [0.413, 4.803, 23.204], [-10.08, 7.361, 23.363], [-4.892, 6.056, 23.178]]}}, {"contact_face": "(001)", "contact_strains_percent": [-1.4, -1.5], "area_angstrom2": 77.2, "formula": "As25Co20Ga48P20Sn50", "electron_barrier_eV": 1.2, "hole_barrier_eV": 0.61, "interface_energy_J_per_m2": 0.62, "k_mesh": [4, 4, 1], "largest_force_eV_per_angstrom": 0.043, "relaxation_settled": true, "thickest_mixed_layer_angstrom": 0.2, "contact_atoms": 70, "contact_atoms_over_3.6_angstrom_from_the_semiconductors": 54, "structure_from_the_learned_potential": {"lattice_angstrom": [[-7.861, 3.931, 0.0], [-3.93, -7.861, 0.0], [0.761, 3.474, 44.072]], "species": ["Sn", "Sn", "Sn", "Sn", "Sn", "Sn", "Sn", "Sn", "Co", "Co", "Co", "Co", "Sn", "Sn", "Sn", "Sn", "Sn", "Sn", "Sn", "Sn", "Ga", "Ga", "Sn", "Ga", "Ga", "As", "As", "As", "As", "As", "Ga", "Ga", "Ga", "Ga", "Ga", "P", "P", "P", "P", "P", "Ga", "Ga", "Ga", "Ga", "Ga", "As", "As", "As", "As", "As", "Ga", "Ga", "Ga", "Ga", "Ga", "P", "P", "P", "P", "P", "Ga", "Ga", "Ga", "Ga", "Ga", "As", "As", "As", "As", "As", "Ga", "Ga", "Ga", "Ga", "Ga", "P", "P", "P", "P", "P", "Ga", "Ga", "Ga", "Ga", "Ga", "As", "As", "As", "As", "As", "Ga", "Ga", "Ga", "Ga", "Ga", "P", "P", "P", "P", "P", "Ga", "Ga", "Ga", "Ga", "Ga", "As", "As", "As", "As", "As", "Ga", "Ga", "Ga", "Sn", "Ga", "Sn", "Sn", "Sn", "Sn", "Sn", "Sn", "Sn", "Sn", "Co", "Co", "Co", "Co", "Sn", "Sn", "Sn", "Sn", "Sn", "Sn", "Sn", "Sn", "Co", "Co", "Co", "Co", "Sn", "Sn", "Sn", "Sn", "Sn", "Sn", "Sn", "Sn", "Co", "Co", "Co", "Co", "Sn", "Sn", "Sn", "Sn", "Sn", "Sn", "Sn", "Sn", "Co", "Co", "Co", "Co"], "cartesian_positions_angstrom": [[-8.846, -1.911, -16.546], [-4.287, -5.809, -16.556], [-4.244, -2.512, -16.531], [-8.831, 1.378, -16.547], [-6.869, -4.511, -16.505], [-10.146, -4.486, -16.494], [-6.24, 0.096, -16.482], [-2.982, 0.079, -16.483], [-0.684, -0.242, -15.33], [-2.618, -4.196, -15.29], [-4.589, 1.737, -15.165], [-6.532, -2.204, -15.147], [-1.868, -2.116, -13.709], [-4.678, -3.49, -13.694], [-8.462, -1.068, -13.682], [-3.425, -6.316, -13.686], [-6.771, 2.443, -13.653], [-7.681, -4.108, -13.594], [-2.471, 0.937, -13.582], [-5.445, -0.316, -13.55], [-3.863, 0.036, -11.325], [-8.511, -0.063, -11.129], [-3.374, -3.921, -11.158], [-10.883, -3.934, -11.144], [-8.419, -3.913, -11.016], [-7.873, 1.972, -9.884], [-3.965, 1.933, -9.78], [-7.871, -1.955, -9.717], [-3.935, -6.022, -9.707], [-3.897, -1.827, -9.725], [-5.945, 1.886, -8.342], [-1.904, -1.9, -8.311], [-5.93, -5.913, -8.315], [-5.901, -1.948, -8.302], [-9.832, -1.977, -8.246], [-9.834, -3.984, -6.968], [-1.963, -3.898, -6.968], [-5.89, -3.935, -6.985], [-5.903, -0.015, -6.94], [-1.96, 0.018, -6.937], [-7.861, -3.931, -5.61], [-7.861, 0.0, -5.61], [-3.93, -3.931, -5.61], [-3.93, 0.0, -5.61], [0.0, 0.0, -5.61], [-7.861, -1.965, -4.171], [-7.861, 1.965, -4.171], [-3.93, -1.965, -4.171], [-3.93, 1.965, -4.171], [-3.93, -5.896, -4.171], [-9.826, -1.965, -2.731], [-1.965, -1.965, -2.731], [-5.896, -1.965, -2.731], [-5.896, 1.965, -2.731], [-5.896, -5.896, -2.731], [-9.826, -3.931, -1.39], [-1.965, -3.931, -1.39], [-5.896, -3.931, -1.39], [-5.896, 0.0, -1.39], [-1.965, 0.0, -1.39], [-7.861, -3.931, -0.048], [-7.861, 0.0, -0.048], [-3.93, -3.931, -0.048], [-3.93, 0.0, -0.048], [0.0, 0.0, -0.048], [-7.861, -1.965, 1.39], [-7.861, 1.965, 1.39], [-3.93, -1.965, 1.39], [-3.93, 1.965, 1.39], [-3.93, -5.896, 1.39], [-9.826, -1.965, 2.83], [-1.965, -1.965, 2.83], [-5.896, -1.965, 2.83], [-5.896, 1.965, 2.83], [-5.896, -5.896, 2.83], [-9.826, -3.931, 4.172], [-1.965, -3.931, 4.172], [-5.896, -3.931, 4.172], [-5.896, 0.0, 4.172], [-1.965, 0.0, 4.172], [-7.861, -3.931, 5.513], [-7.861, 0.0, 5.513], [-3.93, -3.931, 5.513], [-3.93, 0.0, 5.513], [0.0, 0.0, 5.513], [-7.866, -1.963, 6.951], [-7.876, 1.97, 6.957], [-3.926, -1.968, 6.948], [-3.933, 1.963, 6.944], [-3.918, -5.902, 6.961], [-5.894, -1.964, 8.369], [-5.897, -5.918, 8.375], [-5.902, 1.994, 8.375], [-1.977, -1.962, 8.407], [-9.814, -1.968, 8.413], [-5.88, -3.942, 9.696], [-5.918, 0.015, 9.699], [-2.011, -0.002, 9.754], [-9.78, -3.935, 9.758], [-9.822, 0.003, 9.775], [-7.865, 3.928, 11.031], [-3.957, -3.94, 11.077], [-7.833, -0.033, 11.095], [-4.015, 0.056, 11.094], [-7.771, -3.968, 11.107], [-7.754, 1.965, 12.492], [-3.967, -5.908, 12.501], [-4.066, -1.946, 12.501], [-7.845, -2.001, 12.558], [-7.848, -5.898, 12.647], [-9.872, -2.488, 13.814], [-5.874, 2.887, 13.835], [-5.849, -6.518, 13.963], [-1.98, -1.404, 13.975], [-5.94, -2.028, 14.089], [-5.872, -3.783, 16.241], [-9.647, -1.526, 16.325], [-6.703, -0.656, 16.386], [-7.757, 2.168, 16.465], [-8.798, -4.691, 16.46], [-4.668, -6.663, 16.456], [-3.794, 0.349, 16.48], [-2.93, -2.564, 16.479], [-7.771, -2.666, 17.92], [-3.829, -4.602, 17.923], [-1.845, -0.684, 18.084], [-5.792, 1.236, 18.134], [-5.466, -2.966, 19.211], [-10.061, -2.352, 19.239], [-5.488, -6.236, 19.306], [-7.453, -0.385, 19.319], [-7.414, 2.924, 19.346], [-4.155, -0.395, 19.352], [-8.066, -4.958, 19.337], [-2.156, -3.0, 19.332], [-5.789, 1.27, 20.768], [-3.824, -4.629, 20.662], [-1.862, -0.698, 20.747], [-7.757, -2.665, 20.681], [-6.128, -1.029, 22.061], [-4.157, -6.912, 22.046], [-9.391, -4.296, 22.07], [-3.505, -2.343, 22.051], [-8.083, 1.594, 22.076], [-6.11, -4.28, 22.028], [-3.498, 0.944, 22.079], [-9.401, -1.042, 22.035], [-1.86, -0.7, 23.429], [-7.756, -2.666, 23.425], [-5.791, 1.265, 23.456], [-3.826, -4.631, 23.402], [-2.194, -2.995, 24.785], [-8.093, -4.953, 24.818], [-5.465, -6.268, 24.789], [-7.427, -0.38, 24.81], [-4.16, -0.371, 24.808], [-10.041, -2.329, 24.805], [-7.426, 2.902, 24.806], [-5.477, -3.005, 24.804], [-5.792, 1.26, 26.184], [-3.826, -4.636, 26.094], [-1.867, -0.704, 26.114], [-7.761, -2.67, 26.162]]}, "structure_relaxed_in_r2scan": {"lattice_angstrom": [[-7.861, 3.931, 0.0], [-3.93, -7.861, 0.0], [0.756, 3.47, 44.128]], "species": ["Sn", "Sn", "Sn", "Sn", "Sn", "Sn", "Sn", "Sn", "Co", "Co", "Co", "Co", "Sn", "Sn", "Sn", "Sn", "Sn", "Sn", "Sn", "Sn", "Ga", "Ga", "Sn", "Ga", "Ga", "As", "As", "As", "As", "As", "Ga", "Ga", "Ga", "Ga", "Ga", "P", "P", "P", "P", "P", "Ga", "Ga", "Ga", "Ga", "Ga", "As", "As", "As", "As", "As", "Ga", "Ga", "Ga", "Ga", "Ga", "P", "P", "P", "P", "P", "Ga", "Ga", "Ga", "Ga", "Ga", "As", "As", "As", "As", "As", "Ga", "Ga", "Ga", "Ga", "Ga", "P", "P", "P", "P", "P", "Ga", "Ga", "Ga", "Ga", "Ga", "As", "As", "As", "As", "As", "Ga", "Ga", "Ga", "Ga", "Ga", "P", "P", "P", "P", "P", "Ga", "Ga", "Ga", "Ga", "Ga", "As", "As", "As", "As", "As", "Ga", "Ga", "Ga", "Sn", "Ga", "Sn", "Sn", "Sn", "Sn", "Sn", "Sn", "Sn", "Sn", "Co", "Co", "Co", "Co", "Sn", "Sn", "Sn", "Sn", "Sn", "Sn", "Sn", "Sn", "Co", "Co", "Co", "Co", "Sn", "Sn", "Sn", "Sn", "Sn", "Sn", "Sn", "Sn", "Co", "Co", "Co", "Co", "Sn", "Sn", "Sn", "Sn", "Sn", "Sn", "Sn", "Sn", "Co", "Co", "Co", "Co"], "cartesian_positions_angstrom": [[-8.841, -1.896, -16.544], [-4.277, -5.801, -16.583], [-4.243, -2.507, -16.536], [-8.828, 1.387, -16.576], [-6.872, -4.5, -16.52], [-10.141, -4.489, -16.506], [-6.228, 0.101, -16.507], [-2.975, 0.094, -16.506], [-0.682, -0.237, -15.369], [-2.628, -4.182, -15.301], [-4.585, 1.736, -15.173], [-6.522, -2.193, -15.159], [-1.881, -2.091, -13.748], [-4.699, -3.519, -13.664], [-8.438, -1.036, -13.655], [-3.425, -6.322, -13.721], [-6.806, 2.43, -13.637], [-7.683, -4.101, -13.596], [-2.448, 0.976, -13.57], [-5.435, -0.297, -13.567], [-3.868, 0.043, -11.329], [-8.527, -0.072, -11.106], [-3.382, -3.875, -11.118], [-10.886, -3.964, -11.157], [-8.43, -3.912, -11.007], [-7.866, 1.959, -9.863], [-3.95, 1.935, -9.765], [-7.874, -1.956, -9.701], [-3.944, -6.029, -9.74], [-3.904, -1.79, -9.685], [-5.936, 1.883, -8.331], [-1.897, -1.895, -8.296], [-5.918, -5.91, -8.313], [-5.91, -1.948, -8.285], [-9.845, -1.981, -8.245], [-9.835, -3.983, -6.961], [-1.965, -3.9, -6.963], [-5.891, -3.935, -6.977], [-5.898, -0.016, -6.929], [-1.958, 0.026, -6.928], [-7.861, -3.931, -5.61], [-7.861, 0.0, -5.61], [-3.93, -3.931, -5.61], [-3.93, 0.0, -5.61], [0.0, 0.0, -5.61], [-7.861, -1.965, -4.171], [-7.861, 1.965, -4.171], [-3.93, -1.965, -4.171], [-3.93, 1.965, -4.171], [-3.93, -5.896, -4.171], [-9.826, -1.965, -2.731], [-1.965, -1.965, -2.731], [-5.896, -1.965, -2.731], [-5.896, 1.965, -2.731], [-5.896, -5.896, -2.731], [-9.826, -3.931, -1.39], [-1.965, -3.931, -1.39], [-5.896, -3.931, -1.39], [-5.896, 0.0, -1.39], [-1.965, 0.0, -1.39], [-7.861, -3.931, -0.048], [-7.861, 0.0, -0.048], [-3.93, -3.931, -0.048], [-3.93, 0.0, -0.048], [0.0, 0.0, -0.048], [-7.861, -1.965, 1.39], [-7.861, 1.965, 1.39], [-3.93, -1.965, 1.39], [-3.93, 1.965, 1.39], [-3.93, -5.896, 1.39], [-9.826, -1.965, 2.83], [-1.965, -1.965, 2.83], [-5.896, -1.965, 2.83], [-5.896, 1.965, 2.83], [-5.896, -5.896, 2.83], [-9.826, -3.931, 4.172], [-1.965, -3.931, 4.172], [-5.896, -3.931, 4.172], [-5.896, 0.0, 4.172], [-1.965, 0.0, 4.172], [-7.861, -3.931, 5.513], [-7.861, 0.0, 5.513], [-3.93, -3.931, 5.513], [-3.93, 0.0, 5.513], [0.0, 0.0, 5.513], [-7.866, -1.962, 6.947], [-7.875, 1.972, 6.953], [-3.923, -1.968, 6.944], [-3.932, 1.964, 6.941], [-3.918, -5.902, 6.958], [-5.892, -1.96, 8.362], [-5.898, -5.918, 8.374], [-5.9, 1.993, 8.37], [-1.976, -1.964, 8.407], [-9.814, -1.97, 8.413], [-5.879, -3.934, 9.678], [-5.918, 0.018, 9.681], [-2.008, -0.001, 9.746], [-9.777, -3.937, 9.748], [-9.82, 0.002, 9.763], [-7.858, 3.923, 11.022], [-3.959, -3.949, 11.053], [-7.829, -0.024, 11.076], [-4.019, 0.066, 11.075], [-7.766, -3.96, 11.091], [-7.74, 1.955, 12.498], [-3.976, -5.905, 12.48], [-4.099, -1.949, 12.459], [-7.839, -1.981, 12.532], [-7.846, -5.889, 12.621], [-9.868, -2.498, 13.78], [-5.86, 2.886, 13.855], [-5.856, -6.528, 13.944], [-2.01, -1.414, 13.907], [-5.941, -2.046, 14.089], [-5.865, -3.792, 16.234], [-9.645, -1.531, 16.295], [-6.721, -0.643, 16.379], [-7.746, 2.17, 16.441], [-8.803, -4.723, 16.458], [-4.655, -6.646, 16.425], [-3.806, 0.355, 16.448], [-2.92, -2.578, 16.425], [-7.775, -2.685, 17.921], [-3.815, -4.587, 17.931], [-1.858, -0.693, 18.07], [-5.787, 1.233, 18.166], [-5.47, -2.97, 19.225], [-10.056, -2.348, 19.237], [-5.48, -6.244, 19.298], [-7.439, -0.388, 19.329], [-7.417, 2.919, 19.344], [-4.152, -0.393, 19.353], [-8.069, -4.96, 19.356], [-2.162, -2.995, 19.328], [-5.79, 1.277, 20.805], [-3.828, -4.632, 20.689], [-1.856, -0.696, 20.755], [-7.753, -2.656, 20.709], [-6.127, -1.021, 22.077], [-4.161, -6.913, 22.056], [-9.382, -4.299, 22.085], [-3.496, -2.338, 22.062], [-8.081, 1.596, 22.086], [-6.104, -4.271, 22.042], [-3.495, 0.944, 22.088], [-9.406, -1.051, 22.046], [-1.858, -0.7, 23.447], [-7.756, -2.664, 23.443], [-5.787, 1.27, 23.487], [-3.825, -4.631, 23.418], [-2.191, -2.989, 24.809], [-8.093, -4.947, 24.842], [-5.458, -6.267, 24.812], [-7.415, -0.383, 24.832], [-4.151, -0.366, 24.83], [-10.036, -2.316, 24.825], [-7.428, 2.903, 24.829], [-5.476, -3.014, 24.824], [-5.796, 1.263, 26.202], [-3.819, -4.625, 26.121], [-1.858, -0.698, 26.144], [-7.754, -2.667, 26.181]]}}], "notes_on_the_results": {"notes": ["in cell 1 the two interfaces together are rich in the semiconductor's anions, as the search could choose among a face's endings and add atoms; a real contact with fewer to draw on could have another barrier", "the search could add or remove atoms at the chemical potentials given, as if from a reservoir, and the interface energy includes what that gained; had the two crystals been their only source, with pure elements left over or the alloy's proportions shifted, the same cells would give 1.02 J/m², or less if those elements reacted in turn", "along (001) this ordered alloy is a stack of pure planes, and the search tried only three of each face's four endings, so which parent compound's layer meets the contact, and a surplus of up to a plane, may come from that limit or from only a slight preference"]}, "run_times": ["structure search with the learned potential PET-MAD, 4 runs (156 to 185 atoms): 650 to 1,239 s each on 16 vCPUs (AMD EPYC, Intel Xeon).", "r²SCAN relaxation in our DFT code, 2 runs (156 to 163 atoms): 293 to 333 s each on 16 vCPUs (AMD EPYC).", "r²SCAN single point in our DFT code (156 atoms): 261 s on 60 vCPUs (AMD EPYC).", "r²SCAN single point in our DFT code (163 atoms): 254 s on 60 vCPUs (Intel Xeon)."]}